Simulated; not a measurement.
{"formula": "Na2AuAsI6", "space_group": "R3", "property": "Bader charges", "method": {"name": "r²SCAN+rVV10, with Bader's analysis of the density", "program": "our DFT code", "known_error": "In our tests on over 100 crystals, our DFT code's and VASP's mean charges of an element differed by 0.01 e in the median, and by about 0.3 e at most, in perchlorates, where our DFT code's match a calculation with all the electrons."}, "notes": ["Sites are numbered by element in the order of the structure's list, and are given only where an element's atoms differ by 0.05 e or more.", "A Bader charge is not an oxidation state: in a salt it's usually smaller, and in an alloy it also counts how the atoms share the space.", "Our own script averages the atoms' charges, and gives any maximum of the density on a bond between two like atoms of a non-metal or metalloid to those atoms.", "The values leave out spin–orbit coupling.", "The remaining notes are on the crystal's structure and ground state.", "In our tests on compounds of Rh, Ir, Pd, Pt or Au with oxygen or a halogen, the gap in r²SCAN+rVV10 was typically 30 to 50% narrower than HSE06's, which may itself be too wide.", "With spin–orbit coupling a gap in r²SCAN+rVV10 is usually too narrow, so it needn't be nearer the real one than the gap without."], "values": {"mean_charges_e": {"Na": 0.86, "Au": 0.02, "As": 0.65, "I": -0.4}, "charges_of_unlike_sites_e": {"I1": -0.36, "I2": -0.44}, "mean_basin_volumes_Å3": {"Na": 10.1, "Au": 31.2, "As": 19.0, "I": 47.0}}, "structure": {"cell": {"a": 7.719, "c": 20.526}, "sites": [["Na", "3a", 0, 0, 0], ["Na", "3a", 0, 0, 0.4812], ["Au", "3a", 0, 0, 0.2193], ["As", "3a", 0, 0, 0.7948], ["I", "9b", 0.0033, 0.6994, 0.89], ["I", "9b", 0.0511, 0.3478, 0.3886]], "relaxed_in": "r²SCAN+rVV10", "starting_structure": "a calculated one from the Alexandria database"}, "ground_state": {"method": "r²SCAN+rVV10", "program": "our DFT code", "energy_above_hull_meV_per_atom": 62, "magnetic_order": "none"}, "run_times": {"this_property": ["Our DFT code, r²SCAN+rVV10 single point with Bader charges (10 atoms, 5×5×5 k-mesh): 69 s on 4 vCPUs (Intel Xeon)."]}}